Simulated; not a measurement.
{"formula": "MgPdAuIn", "space_group": "F-43m", "property": "optical response and colour of a metal", "method": {"name": "r²SCAN", "program": "dft", "known_error": "In our tests on 21 metals, its reflectance near 633 nm missed the measured one by 4 percentage points in the median, but by 19 to 28 in copper, TiN and AuAl₂, and in an earlier test by 38 in VN."}, "notes": ["The spectrum is that of independent particles, without local fields or spin–orbit coupling. The free electrons' damping isn't calculated, but taken as 0.1 eV. The transitions between bands are smeared by 0.1 eV, and their lifetimes, which would smooth peaks and dips, are left out.", "A reflectance is a flat surface's at normal incidence, and the colour is that of its mirror reflection in daylight. They and ε are means over polarisations. The film is free-standing and has that mean ε, and the sunlight is AM1.5G. The sphere is far smaller than the wavelength, and a value for a range is a mean over photon energy. The dip is the lowest clear local minimum from 390 to 750 nm, and its place is only rough.", "r²SCAN puts the filled d bands of Au too high, so any transitions from them begin too low, in a true metal by some tenths of an eV.", "The lowest plasmon is taken as the first energy at which ε₁ rises through zero with an ε₂ under 2, or under 5 if that zero is sharp. The strongest peak of energy loss can lie far higher. Over 8 eV ε₁ often grazes zero, so the plasmon can be many eV wide, and another zero could have counted. Its energy hasn't been tested against measurement."], "structure": {"cell": {"a": 6.541}, "sites": [["Mg", "4a", 0, 0, 0], ["Pd", "4c", 0.25, 0.25, 0.25], ["Au", "4d", 0.75, 0.75, 0.75], ["In", "4b", 0.5, 0.5, 0.5]], "relaxed_in": "r²SCAN", "starting_structure": "a calculated one from the Alexandria database"}, "values": {"unscreened_plasma_energy_of_free_electrons_eV": 8.03, "lowest_plasmon_eV": 11.14, "interband_onset_eV": null, "reflectance_percent": {"450 nm": 53, "550 nm": 38, "633 nm": 66, "650 nm": 73}, "permittivity_at_633_nm": {"ε1": -5.8, "ε2": 4.3}, "dip_in_reflectance": {"wavelength_nm": 570, "reflectance_percent": 34}, "interband_ε2": {"0.5 eV": 53, "0.75 eV": 24, "1 eV": 7.5, "1.25 eV": 3.6, "1.5 eV": 2.1, "2 eV": 3.7, "3 eV": 13, "5 eV": 4.6}, "plasmonic_quality_−ε1/ε2_at_633_nm": 1.3, "colour_CIELAB": {"L*": 72, "a*": 15, "b*": -10, "C*": 18}, "sunlight_absorbed_by_an_opaque_piece_percent": 25, "daylight_through_a_10_nm_film_percent": 45, "absorption_of_a_small_sphere_in_water_um2_per_um3": {"400 to 700 nm": 23, "700 to 1350 nm": 1.9}, "mean_interband_ε2_from_800_to_2500_nm": 16}, "ground_state": {"method": "r²SCAN", "program": "dft", "energy_above_hull_meV_per_atom": 30, "magnetic_order": "none"}, "notes_on_the_results": {"notes": ["The mean ε₁ first rises through zero at 2.15 eV, but with an ε₂ of 6.3 that is too damped to count as a plasmon. The lowest zero that is sharp, or has little loss, is the plasmon at 11.14 eV.", "Up to 8 eV, the mean ε₂ of the transitions between bands has local peaks of 55 at 0.5 eV and 14 at 2.7 eV. It is already over 1 at 0.3 eV, the lowest energy that is looked at, so no onset is given. A clear window, in which it stays under 1 just above the plasmon, is looked for only where the plasmon lies under 5 eV.", "Between 0.5 and 5 eV, a small sphere of it in water absorbs with its most prominent peak at 2.03 eV, where its cross-section for each volume is 46 μm² per μm³ and ε is −3.8 + 4.7i. By 5 eV that cross-section has risen further, to 100. The sphere's plasmon needs ε₁ near −3.5 and a small ε₂."]}, "run_times": {"this_property": ["r²SCAN single point with independent-particle optics (4 atoms, 1,024 k-points, 58 bands, k·p interpolation between the k-points): 30 s on 4 vCPUs (AMD EPYC)."]}}